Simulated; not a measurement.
{"title": "COF₂ breaking the last Si–N back bond of (*N)SiF₃, on β-Si₃N₄(0001) with 6.0 F and 6.0 NH per nm² (after 2 HF)", "sort": "cleavage of the last back bond", "process": "chemical etching, by neutral molecules or atoms in a vacuum, with no ions, light or solvent", "equation": "(*N)SiF₃ + COF₂(g) → *N(COF) + SiF₄(g)", "notation": "A star marks an atom that is bound to the rest of the solid, a dot a dangling bond, and (g) one molecule or atom in the gas.", "surface": "β-Si₃N₄(0001) with 6.0 F and 6.0 NH per nm². The surface had already been through (*N)₂(*NH)SiF + HF(g) → (*N)₂SiF₂···*NH₂. Then came (*N)₂SiF₂ + HF(g) → (*N)SiF₃ + *NH. Each earlier step gave the lowest such product that a search found, whatever its barrier.", "molecules": ["COF₂, carbonyl fluoride"], "series": [{"series": "A molecule breaks one of a surface atom's bonds (the proton's relay: none; the surface: β-Si₃N₄(0001) with 6.0 F and 6.0 NH per nm²; the site: 1; the bond: to *N (a back bond); the atom's end groups: F₃; the atom's bonds to the solid: 1; the earlier steps: 2 × HF)", "what_changes": "the etchant", "here": "COF₂"}, {"series": "A molecule breaks one of a surface atom's bonds (the etchant: COF₂; the proton's relay: none; the atom's end groups: F₃; the atom's bonds to the solid: 1; the earlier steps: 2 × HF; the kind of bond: one to the solid)", "what_changes": "the surface and its site", "here": "β-Si₃N₄(0001) with 6.0 F and 6.0 NH per nm²; site 1; (*N)SiF₃; bond to *N (a back bond)"}, {"series": "A molecule breaks one of a surface atom's bonds (the etchant: COF₂; the proton's relay: none; the surface: β-Si₃N₄(0001) with 6.0 F and 6.0 NH per nm²; the site: 1; the atom's end groups at first: F; the kind of bond: one to the solid; the earlier steps' gas: HF)", "what_changes": "the number of earlier steps on that atom", "here": "2, (*N)SiF₃, bond to *N (a back bond)"}], "method": {"slab": "The slab was cut from the bulk crystal, with five atomic planes. Its lowest layers are held at the bulk's places, and their cut bonds are capped with H. Its top was annealed with the learned potential PET-MAD-S 1.6, and r²SCAN+rVV10 then chose among several forms. For this record DFT relaxed all but the 60 held atoms of the slab's 145 (Si₄₅N₆₀H₂₉F₁₁), in a periodic cell of 13.16 by 13.16 Å at 120° (1.50 nm²) that is 25 Å high. The cell's sides and the held atoms' places were set beforehand, with our DFT code, another plane-wave PAW code.", "dft": "Plane-wave PAW DFT in VASP 6.6.1, with a cutoff of 500 eV, the Γ point alone, Gaussian smearing of 0.01 eV and a dipole correction. Each gas is one molecule in a box, at the same cutoff. The PAW datasets are VASP's C_GW_new, F_GW_new, H_GW, N_GW_new, O_GW_new and Si, whose projectors are applied in real space on slabs. Structures were converged on r²SCAN+rVV10's own forces, to 0.03 eV/Å unless a doubt says otherwise, by our optimiser, in which a learned potential only chooses the next point. Each energy is then a single point from a fresh start, with its total moment held at a whole number. Where a closed shell on a slab had orbitals that polarise easily, or a narrow gap, a start with opposed moments was tried too, and a triplet if that won, if the gap was narrow or, in r²SCAN+rVV10, if one atom had filled and empty levels close together. A molecule with a small gap was tried at other total moments. Other methods began from r²SCAN+rVV10's moments, and on a slab kept an open shell's total. The lowest state is given, and that search can miss a lower one. The values in HSE06-D3(BJ), rev-vdW-DF2 and RPBE are such single points on r²SCAN+rVV10's structures, and not those methods' own minima or saddles. RPBE has no dispersion term, so can put a state that dispersion binds, as it does a large adsorbed molecule, far too high. Short launches in RPBE start each run, seed its spins, and print the charges of r²SCAN+rVV10's orbitals, which they then hold still. Their energies and forces, of which VASP can warn, aren't used. HSE06's exact exchange is on VASP's coarser grid (PRECFOCK = Fast), which by an estimate puts about 1% of such cases off by 0.02 to 0.05 eV, or over 10% of a small value.", "search": "Paths were searched with the potential PET-MAD (PET-MAD-S 1.6, learned from r²SCAN without spin), with D3(BJ) added. From 1 choice of reacting atoms it relaxed 106 poses with the bonds half made, tried to climb from 12 of them to saddles, and drove the bonds from 10 other starts, and found 10 paths, repeats included. One of the lowest paths was then tried in DFT. Each saddle has a negative curvature in DFT, and was followed down on both sides. A lower path, or another reaction altogether, may exist. Any barrier between the gas and the path's start wasn't searched for in DFT. Beside those counts, a second search from 29 new starts, with another learned potential, offered DFT no further path. The lowest product was also sought by a second search, from new starts.", "clusters": "A value “on a cluster” is the slab's in HSE06-D3(BJ), plus the named method's less HSE06-D3(BJ)'s on CH6F5NOSi3, which is cut from each structure around the reacting atoms, with H on its 6 cut bonds. A gas is its own cluster. Those runs are PySCF's, all-electron and scalar-relativistic (X2C), with density fitting and no counterpoise correction. The functionals are in x2c-TZVPPall with added diffuse functions, and the VV10 and rVV10 terms are evaluated on densities that were converged without them. CCSD(T) is on restricted Hartree–Fock orbitals in x2c-TZVPPall, with a frozen core, and without the empty natural orbitals that MP2 and HSE06 hardly fill. MP2 adds those orbitals and the step to x2c-QZVPPall with diffuse functions, without extrapolating. Whatever the cluster leaves out, such as most of a molecule's binding by dispersion, stays the hybrid's. As a test of the cut, the change from r²SCAN+rVV10 to HSE06-D3(BJ) in the barrier differs by 0.06 eV between cluster and slab, or 2% of that value. In six steps of deposition, ωB97M-V's values on a cluster lay a mean 0.07 eV (6%) from its values on the whole slab in our DFT code, mostly binding more, and 0.19 eV (25%) for one adsorption.", "zero_point_terms": "They are harmonic, from the vibrations of 11 atoms at and around the reacting bonds, with all the others held. DFT's are from central differences of 0.03 Å, which soften the turning of an X–H, so that a free H₂'s or HF's reads up to about 200i cm⁻¹. "}, "known_errors": ["Where 17 saddles from the same search were set against experiments, mostly for small molecules on silicon and metals, r²SCAN+rVV10's energy from the gas was off by 0.38 eV on average (70% of their mean size), and too low in 16. Against seven measured activation energies of eliminations from silanes, halodisilanes and germanes in the gas, r²SCAN+rVV10 with zero-point terms was off by 0.18 eV on average (8%), and missed our mark on the changes between like reactions (0.28 eV off, or about 100% of their mean size). On those molecules ωB97M-V (7%) and CCSD(T) (5%) met our marks. The highest step of one atom's removal didn't predict the measured activation energies of eight whole etches of Si and SiO₂, and missed our mark. Three of those, all by halogens or their atoms, had a stage for which no path to a stable product was found, and the other five were off by 0.8 eV on average (about 80%). These checks, and any counts of repeated searches, are from calculations in our DFT code, another code. The quickest 26 of 28 steps that were searched afresh in both codes had the same sort of outcome, though in one a search found only a part of the path. Their r²SCAN+rVV10 barriers and other energies differed by a mean 0.018 eV (under 2%), and by at most 0.05 eV but for two reaction energies (0.13 and 0.28 eV), whose searches probably found different products. The other 2 weren't compared.", "In a random 44 steps with a whole barrier, a harder search from another seed moved that by a mean 0.04 eV (3%), and lowered no highest saddle by over 0.05 eV, but in two it found only a barrier 0.3 or 0.5 eV (5 or 48%) higher. Of eight with a partial or stray path, it lowered one by 1.05 eV (75% of those barriers' mean). Of 11 with no barrier, it gave a saddle in one. ", "Energies are electronic ones, extrapolated to no smearing, with no zero-point, thermal or entropy terms and no spin–orbit coupling. They hold for this slab and coverage, and the slab's size wasn't varied for this case.", "A surface that earlier steps prepared may not be in its lowest form. "], "reacting_bonds": {"mechanism_searched": "The reacting Si atom gains F, and the N atom from which it parts gains COF.", "site_and_mechanism": "directly", "bonds_to_form": ["Si85–F148", "N94–C146"], "bonds_to_break": ["F148–C146", "Si85–N94"]}, "outcome": "One saddle was found on the path.", "values": [{"quantity": "barrier", "definition": "The energy of the saddle less that of the path's start.", "eV": {"r²SCAN+rVV10": 2.54, "CCSD(T) on a cluster": 2.91, "HSE06-D3(BJ)": 2.87, "rev-vdW-DF2": 2.38, "RPBE": 2.79, "ωB97M-V on a cluster": 2.82}, "agreement": "The slab's 3 methods with dispersion span 0.49 eV, or 19% of r²SCAN+rVV10's value.", "zero_point_term_to_add_eV": {"r²SCAN+rVV10": -0.04}}, {"quantity": "saddle's energy from the gas", "definition": "The energy of the saddle less that of the reactants apart. It's negative where the saddle lies below the gas's level.", "eV": {"r²SCAN+rVV10": 2.12, "CCSD(T) on a cluster": 2.58, "HSE06-D3(BJ)": 2.54, "rev-vdW-DF2": 2.05, "RPBE": 2.93, "ωB97M-V on a cluster": 2.49}, "agreement": "The slab's 3 methods with dispersion agree on the sign, and span 0.49 eV, or 23% of r²SCAN+rVV10's value. RPBE, without dispersion, has the same sign as r²SCAN+rVV10.", "zero_point_term_to_add_eV": {"r²SCAN+rVV10": -0.02}}, {"quantity": "reverse barrier", "definition": "The energy of the saddle less that of the path's end.", "eV": {"r²SCAN+rVV10": 3.36, "CCSD(T) on a cluster": 3.75, "HSE06-D3(BJ)": 3.6, "rev-vdW-DF2": 3.22, "RPBE": 3.8, "ωB97M-V on a cluster": 3.57}, "agreement": "The slab's 3 methods with dispersion span 0.38 eV, or 11% of r²SCAN+rVV10's value.", "zero_point_term_to_add_eV": {"r²SCAN+rVV10": -0.03}}, {"quantity": "largest rise", "definition": "Each method's own largest rise from one state to a later one, between the reactants and the products, among the states that it calculated. In r²SCAN+rVV10 it's from the path's start to the saddle.", "eV": {"r²SCAN+rVV10": 2.54, "CCSD(T) on a cluster": 2.91, "HSE06-D3(BJ)": 2.87, "rev-vdW-DF2": 2.38, "RPBE": 2.93, "ωB97M-V on a cluster": 2.82}, "agreement": "The slab's 3 methods with dispersion span 0.49 eV, or 19% of r²SCAN+rVV10's value.", "zero_point_term_to_add_eV": {"r²SCAN+rVV10": -0.04}}, {"quantity": "adsorption energy", "definition": "The energy of the path's start less that of the reactants apart. It's negative where the gas binds, before it reacts. Only places near the reacting sites were searched.", "eV": {"r²SCAN+rVV10": -0.42, "CCSD(T) on a cluster": -0.34, "HSE06-D3(BJ)": -0.33, "rev-vdW-DF2": -0.33, "RPBE": 0.14, "ωB97M-V on a cluster": -0.34}, "agreement": "The slab's 3 methods with dispersion agree on the sign, and span 0.09 eV, or 21% of r²SCAN+rVV10's value. RPBE, without dispersion, has the opposite sign to r²SCAN+rVV10.", "zero_point_term_to_add_eV": {"r²SCAN+rVV10": 0.02}}, {"quantity": "reaction energy", "definition": "The energy of the products apart less that of the reactants apart. It's negative where the step releases energy. The surface after was relaxed from this path's end, and may not be in its lowest form.", "eV": {"r²SCAN+rVV10": -0.87, "CCSD(T) on a cluster": -0.86, "HSE06-D3(BJ)": -0.74, "rev-vdW-DF2": -0.9, "RPBE": -1.05, "ωB97M-V on a cluster": -0.76}, "agreement": "The slab's 3 methods with dispersion agree on the sign, and span 0.16 eV, or 18% of r²SCAN+rVV10's value. RPBE, without dispersion, has the same sign as r²SCAN+rVV10.", "zero_point_term_to_add_eV": {"r²SCAN+rVV10": 0.0}}, {"quantity": "reaction energy to the lowest product found", "definition": "The same equation's energy, to the lowest product of a separate search over sites and conformers, which a learned potential proposed and DFT relaxed. No path to that product was calculated. This case's series take this value. Its route or site: directly. In it N94 is bonded to C146, Si91 and Si88; C146 is bonded to O147, F149 and N94.", "eV": {"r²SCAN+rVV10": -1.07, "HSE06-D3(BJ)": -0.97, "rev-vdW-DF2": -1.09, "RPBE": -1.19}, "agreement": "The slab's 3 methods with dispersion agree on the sign, and span 0.12 eV, or 11% of r²SCAN+rVV10's value. RPBE, without dispersion, has the same sign as r²SCAN+rVV10."}, {"quantity": "reaction energy before anything leaves", "definition": "The energy of the path's end less that of the reactants apart.", "eV": {"r²SCAN+rVV10": -1.24, "CCSD(T) on a cluster": -1.17, "HSE06-D3(BJ)": -1.05, "rev-vdW-DF2": -1.17, "RPBE": -0.88, "ωB97M-V on a cluster": -1.09}, "agreement": "The slab's 3 methods with dispersion agree on the sign, and span 0.19 eV, or 15% of r²SCAN+rVV10's value. RPBE, without dispersion, has the same sign as r²SCAN+rVV10.", "zero_point_term_to_add_eV": {"r²SCAN+rVV10": 0.01}}, {"quantity": "desorption energy of what leaves", "definition": "The energy of the products apart less that of the path's end. It includes the surface's relaxation afterwards, and no barrier to it was searched for. In r²SCAN+rVV10 its surface after the step lies 0.20 eV above the lowest product found, so a better way to the gas may need up to that much less.", "eV": {"r²SCAN+rVV10": 0.37, "CCSD(T) on a cluster": 0.32, "HSE06-D3(BJ)": 0.31, "rev-vdW-DF2": 0.27, "RPBE": -0.17, "ωB97M-V on a cluster": 0.33}, "agreement": "The slab's 3 methods with dispersion agree on the sign, and span 0.10 eV, or 27% of r²SCAN+rVV10's value. RPBE, without dispersion, has the opposite sign to r²SCAN+rVV10.", "zero_point_term_to_add_eV": {"r²SCAN+rVV10": -0.01}}], "rate_constants": {"about": "log₁₀ of rates in s⁻¹ over one saddle at one site, by harmonic transition-state theory. Each takes its method's energies, and r²SCAN+rVV10's quantum vibrations of the atoms that the zero-point terms cover, with those under 50 cm⁻¹ raised to that. The spread is that of the methods with dispersion. It isn't the whole error, since tunnelling, other paths, anharmonic motion and the other atoms' entropy are left out. None is given where a barrier is too low for the theory, or from a molecule that the method binds by under 3kT. They haven't been checked against measurements, and aren't rates of growth or etching.", "tables": [{"of": "From the gas over the saddle. It's for a free site and an ideal gas at 1 Torr, and holds while adsorbed molecules mostly desorb again. None is given where they would mostly fill the site.", "rates": [{"celsius": 25, "log10_per_second": {"r²SCAN+rVV10": -36.0, "CCSD(T) on a cluster": -43.7, "HSE06-D3(BJ)": -43.1, "rev-vdW-DF2": -34.8, "RPBE": -49.5, "ωB97M-V on a cluster": -42.1}, "spread_in_decades": 8.9}, {"celsius": 250, "log10_per_second": {"r²SCAN+rVV10": -20.5, "CCSD(T) on a cluster": -24.9, "HSE06-D3(BJ)": -24.5, "rev-vdW-DF2": -19.8, "RPBE": -28.2, "ωB97M-V on a cluster": -24.0}, "spread_in_decades": 5.1}, {"celsius": 600, "log10_per_second": {"r²SCAN+rVV10": -12.0, "CCSD(T) on a cluster": -14.6, "HSE06-D3(BJ)": -14.4, "rev-vdW-DF2": -11.6, "RPBE": -16.6, "ωB97M-V on a cluster": -14.1}, "spread_in_decades": 3.0}]}, {"of": "From the path's start over the saddle. The molecule can desorb instead, so this doesn't rank gases by how readily they react.", "rates": [{"celsius": 25, "log10_per_second": {"r²SCAN+rVV10": -31.6, "CCSD(T) on a cluster": -37.8, "HSE06-D3(BJ)": -37.1, "rev-vdW-DF2": -28.7, "RPBE": null, "ωB97M-V on a cluster": -36.3}, "spread_in_decades": 9.1}, {"celsius": 250, "log10_per_second": {"r²SCAN+rVV10": -13.5, "CCSD(T) on a cluster": -17.1, "HSE06-D3(BJ)": -16.7, "rev-vdW-DF2": -11.9, "RPBE": null, "ωB97M-V on a cluster": -16.2}, "spread_in_decades": 5.2}, {"celsius": 600, "log10_per_second": {"r²SCAN+rVV10": -3.8, "CCSD(T) on a cluster": -6.0, "HSE06-D3(BJ)": -5.7, "rev-vdW-DF2": -2.9, "RPBE": null, "ωB97M-V on a cluster": -5.5}, "spread_in_decades": 3.1}]}, {"of": "Backwards from the path's end over the saddle. The molecule can desorb instead, so this doesn't rank gases by how readily they react.", "rates": [{"celsius": 25, "log10_per_second": {"r²SCAN+rVV10": -45.6, "CCSD(T) on a cluster": -52.3, "HSE06-D3(BJ)": -49.6, "rev-vdW-DF2": -43.3, "RPBE": null, "ωB97M-V on a cluster": -49.3}, "spread_in_decades": 9.0}, {"celsius": 250, "log10_per_second": {"r²SCAN+rVV10": -21.6, "CCSD(T) on a cluster": -25.3, "HSE06-D3(BJ)": -23.8, "rev-vdW-DF2": -20.3, "RPBE": null, "ωB97M-V on a cluster": -23.6}, "spread_in_decades": 5.0}, {"celsius": 600, "log10_per_second": {"r²SCAN+rVV10": -8.7, "CCSD(T) on a cluster": -11.0, "HSE06-D3(BJ)": -10.1, "rev-vdW-DF2": -7.9, "RPBE": null, "ωB97M-V on a cluster": -10.0}, "spread_in_decades": 3.1}]}]}, "notes": ["Where two minima follow each other on the path, the saddle between them wasn't located. They can differ in conformation or in bonding.", "Si85–N94 parted between intermediate 1 and the path's end, along a rough scan that rose by 0.01 eV at most and stayed below the highest saddle."], "states": {"about": "All of these are r²SCAN+rVV10's, unless a key names another method. An atom's number is its place in the cell, and a bonded neighbour is any atom within about 1.3 times the sum of the covalent radii, which at a saddle can be a mere contact. Energies count from the surface before the step, with any arriving gas far away. An imaginary wavenumber is from DFT's curvature along a direction that the optimiser's model gave, so its size is roughly a lower limit. Stiff vibrations are the harmonic ones above 1300 cm⁻¹, of the atoms around the reacting bonds alone. A slab's gap and edges are those of the whole thin slab at its k-points, surface states and underside included, so they aren't the material's own. Where a molecule has no bound empty level, its LUMO is a state of its box. The dipole is the whole cell's, and is positive where its positive end is on top. Bader's charges are from VASP's smooth valence density, in basins that critic2 found, and in tests lay up to 0.23 e from those of our DFT code (about 6% of Si's, and 10% of H's). ", "in_order": [{"state": "the surface before the step", "is": "a minimum", "lengths_Å": {"Si85–N94": 1.7}, "bonded_neighbours_Å": {"Si85": "F133 1.57, F144 1.58, F142 1.59, N94 1.70", "N94": "Si85 1.70, Si91 1.74, Si88 1.75"}, "bader_charges_e": {"Si85": 3.23, "N94": -2.31}, "gap_eV": {"r²SCAN+rVV10": 4.62, "HSE06-D3(BJ)": 4.99}, "band_edges_from_the_vacuum_eV": {"r²SCAN+rVV10": {"highest_filled": -6.38, "lowest_empty": -1.76}, "HSE06-D3(BJ)": {"highest_filled": -7.04, "lowest_empty": -2.06}}, "dipole_e_Å": -1.03}, {"state": "the arriving gas", "is": "a molecule of COF₂", "lengths_Å": {"F148–C146": 1.32}, "stiff_vibrations_per_cm": [1967], "bonded_neighbours_Å": {"C146": "O147 1.17, F148 1.32, F149 1.32", "F148": "C146 1.32"}, "bader_charges_e": {"C146": 2.46, "F148": -0.65}, "homo_lumo_gap_eV": {"r²SCAN+rVV10": 7.49, "HSE06-D3(BJ)": 9.05}}, {"state": "the path's start", "is": "a minimum", "energy_eV": -0.42, "lengths_Å": {"Si85–F148": 4.63, "N94–C146": 4.06, "F148–C146": 1.31, "Si85–N94": 1.7}, "stiff_vibrations_per_cm": [1935], "bonded_neighbours_Å": {"Si85": "F133 1.57, F144 1.58, F142 1.59, N94 1.70", "N94": "Si85 1.70, Si91 1.74, Si88 1.75", "C146": "O147 1.18, F148 1.31, F149 1.32", "F148": "C146 1.31"}, "bader_charges_e": {"Si85": 3.23, "N94": -2.31, "C146": 2.47, "F148": -0.64, "sum over the atoms from the gas": 0.0}, "gap_eV": {"r²SCAN+rVV10": 4.32, "HSE06-D3(BJ)": 4.99}, "dipole_e_Å": -0.86}, {"state": "the saddle", "is": "a saddle", "energy_eV": 2.12, "lengths_Å": {"Si85–F148": 1.96, "N94–C146": 1.73, "F148–C146": 1.55, "Si85–N94": 1.83}, "angles_deg": {"C146–F148–Si85": 96, "N94–Si85–F148": 76, "F148–C146–N94": 90, "Si85–N94–C146": 95}, "imaginary_wavenumber_per_cm": 268, "stiff_vibrations_per_cm": [1766], "bonded_neighbours_Å": {"Si85": "F133 1.57, F144 1.59, F142 1.61, F148 1.96, N94 1.83", "N94": "C146 1.73, Si85 1.83, Si88 1.86, Si91 1.97", "C146": "O147 1.19, F149 1.35, F148 1.55, N94 1.73", "F148": "C146 1.55, Si85 1.96"}, "bader_charges_e": {"Si85": 3.24, "N94": -1.9, "C146": 2.1, "F148": -0.65}, "gap_eV": {"r²SCAN+rVV10": 4.23, "HSE06-D3(BJ)": 4.99}, "dipole_e_Å": -1.3}, {"state": "intermediate 1", "is": "a minimum", "energy_eV": 1.62, "lengths_Å": {"Si85–F148": 1.63, "N94–C146": 1.45, "F148–C146": 2.28, "Si85–N94": 2.05}}, {"state": "the path's end", "is": "a minimum", "energy_eV": -1.24, "lengths_Å": {"Si85–F148": 1.56, "N94–C146": 1.37, "F148–C146": 3.53, "Si85–N94": 5.15}, "stiff_vibrations_per_cm": [1890], "bonded_neighbours_Å": {"Si85": "F148 1.56, F144 1.56, F133 1.56, F142 1.57", "N94": "C146 1.37, Si91 1.77, Si88 1.78", "C146": "O147 1.18, N94 1.37, F149 1.41", "F148": "Si85 1.56"}, "bader_charges_e": {"Si85": 3.29, "N94": -1.88, "C146": 2.1, "F148": -0.82}, "gap_eV": {"r²SCAN+rVV10": 4.62, "HSE06-D3(BJ)": 5.0}, "dipole_e_Å": -1.09}, {"state": "the surface after the step", "is": "a minimum", "lengths_Å": {"N94–C146": 1.37}, "stiff_vibrations_per_cm": [1883], "bonded_neighbours_Å": {"N94": "C146 1.37, Si91 1.77, Si88 1.78", "C146": "O147 1.18, N94 1.37, F149 1.40"}, "bader_charges_e": {"N94": -1.88, "C146": 2.1}, "gap_eV": {"r²SCAN+rVV10": 4.62, "HSE06-D3(BJ)": 5.0}, "band_edges_from_the_vacuum_eV": {"r²SCAN+rVV10": {"highest_filled": -6.51, "lowest_empty": -1.9}, "HSE06-D3(BJ)": {"highest_filled": -7.17, "lowest_empty": -2.17}}, "dipole_e_Å": -1.14}, {"state": "the leaving gas", "is": "a molecule of SiF₄", "lengths_Å": {"Si85–F148": 1.56}, "bonded_neighbours_Å": {"Si85": "F144 1.56, F142 1.56, F133 1.56, F148 1.56", "F148": "Si85 1.56"}, "bader_charges_e": {"Si85": 3.3, "F148": -0.82}, "homo_lumo_gap_eV": {"r²SCAN+rVV10": 10.5, "HSE06-D3(BJ)": 11.51}}]}, "structures": {"about": "Positions in Å of the reacting groups and the atoms that hold them, with the vacuum along +z. The minima and saddles are r²SCAN+rVV10's. The slab is periodic in its plane, so two bonded atoms may be printed a cell apart.", "the path's start": "Si85 2.01 2.93 14.84; Si88 3.97 4.05 13.03; Si91 1.17 5.20 13.03; N94 2.28 3.94 13.50; F133 0.67 3.12 15.64; F142 2.10 1.39 14.49; F144 3.17 3.12 15.89; C146 3.95 6.63 16.05; O147 4.36 7.42 15.28; F148 4.63 6.07 17.01; F149 2.72 6.16 16.08", "the saddle": "Si85 2.50 3.03 15.30; Si88 4.24 4.01 13.10; Si91 1.17 5.21 13.07; N94 2.66 4.35 14.03; F133 1.32 3.22 16.31; F142 1.94 1.81 14.42; F144 3.80 2.25 15.78; C146 3.09 5.58 15.16; O147 3.96 6.36 14.90; F148 3.40 4.50 16.23; F149 1.90 6.02 15.65", "the path's end": "Si85 3.60 0.01 16.55; Si88 3.96 4.03 13.03; Si91 1.13 5.22 13.04; N94 2.24 3.92 13.49; F133 2.17 -0.51 16.20; F142 4.45 0.02 15.23; F144 4.27 -0.97 17.56; C146 1.89 3.12 14.54; O147 1.16 3.27 15.46; F148 3.56 1.44 17.16; F149 2.54 1.88 14.46"}, "notes_on_the_results": {"doubts": ["The crystal's own narrow channels run straight through the slab, to its held back. Its lowest empty level lies at its back."]}, "run_times": ["search for the lowest product with the learned potential PET-MAD and D3(BJ), 4 runs (143 to 149 atoms): 277 to 774 s each on 16 vCPUs (AMD EPYC).", "relaxations with the learned potential PET-MAD and D3(BJ) (145 atoms): 640 s on 8 vCPUs (AMD EPYC).", "search for the step's paths with the learned potential PET-MAD and D3(BJ) (149 atoms): 3,714 s on 16 vCPUs (AMD EPYC).", "starts for a second search with the learned potential PET-MAD and D3(BJ) (149 atoms): 587 s on 8 vCPUs (AMD EPYC).", "searches for saddles and their ends with a learned potential, and not DFT (149 atoms): 78 s on one shared H100.", "first guesses at the step's saddles with the learned potential PET-MAD and D3(BJ) (149 atoms): 451 s on 16 vCPUs (AMD EPYC).", "relaxations with a learned potential, and not DFT (144 atoms): 42 s on one shared H100.", "checks of the proposed structures with the learned potential PET-MAD and D3(BJ) (149 atoms): 53 s on 8 vCPUs (AMD EPYC).", "single points of a molecule or a capped cluster in HSE06-D3(BJ), ωB97M-V, r²SCAN+rVV10, in a triple-zeta basis, in PySCF, 4 runs (4 to 13 atoms): 21 to 104 s each on 8 vCPUs (AMD EPYC, Intel Xeon).", "CCSD(T) of a molecule or a capped cluster in a triple-zeta basis, with MP2 in a quadruple-zeta one, in PySCF, 4 runs (13 to 17 atoms): 199 to 1,836 s each on 16 vCPUs (AMD EPYC, Intel Xeon).", "CCSD(T) of a molecule or a capped cluster in a triple-zeta basis, with MP2 in a quadruple-zeta one, in PySCF, 3 runs (4 to 12 atoms): 21 to 113 s each on 8 vCPUs (AMD EPYC, Intel Xeon).", "single points of a molecule or a capped cluster in HSE06-D3(BJ), ωB97M-V, r²SCAN+rVV10, in a triple-zeta basis, in PySCF, 3 runs (17 atoms): 105 to 119 s each on 16 vCPUs (AMD EPYC)."]}